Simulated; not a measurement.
{"formula": "Ba2Au3In4Sn", "space_group": "P-4m2", "property": "electric field gradients and quadrupole couplings", "method": {"name": "r²SCAN", "program": "dft", "known_error": "These runs use's own PAW data, which differ from the ground state's."}, "notes": ["The gradients are for atoms at rest. Vzz is the tensor's principal value of largest size. A coupling is the size of eQVzz/h, for the isotope's tabulated quadrupole moment Q (Stone, IAEA, INDC(NDS)-0833, 2021). A site's number counts its element's sites in the structure's order.", "Spin–orbit coupling is left out, which can move the gradients at and beside Au, In and Sn. In our tests it moved some heavy elements' by next to nothing, and Bi's in Bi₂Se₃ by over half."], "caution": "Some of these results are doubtful; see the notes after them.", "values": {"sites": {"Ba": {"Vzz_1e21_V_per_m2": 3.91, "asymmetry": 0.87, "isotope": "137Ba", "quadrupole_coupling_size_MHz": 22.3, "highest_NQR_line_MHz": 12.5}, "Au1": {"Vzz_1e21_V_per_m2": -8.71, "asymmetry": 0.0, "Vzz_axis": "along c", "isotope": "197Au", "quadrupole_coupling_size_MHz": 115, "highest_NQR_line_MHz": 57.6}, "Au2": {"Vzz_1e21_V_per_m2": -3.63, "asymmetry": 0.46, "Vzz_axis": "along c (towards a neighbouring In)", "isotope": "197Au", "quadrupole_coupling_size_MHz": 48.1, "highest_NQR_line_MHz": 24.9}, "In1": {"Vzz_1e21_V_per_m2": -4.66, "asymmetry": 0.0, "isotope": "115In", "quadrupole_coupling_size_MHz": 86.9, "highest_NQR_line_MHz": 14.5}, "In2": {"Vzz_1e21_V_per_m2": -2.23, "asymmetry": 0.0, "isotope": "115In", "quadrupole_coupling_size_MHz": 41.7, "highest_NQR_line_MHz": 6.95}, "In3": {"Vzz_1e21_V_per_m2": -3.46, "asymmetry": 0.14, "isotope": "115In", "quadrupole_coupling_size_MHz": 64.6, "highest_NQR_line_MHz": 10.8}, "Sn": {"Vzz_1e21_V_per_m2": -15.8, "asymmetry": 0.0}}}, "structure": {"cell": {"a": 4.818, "c": 11.665}, "sites": [["Ba", "2g", 0, 0.5, 0.2525], ["Au", "1a", 0, 0, 0], ["Au", "2g", 0, 0.5, 0.6257], ["In", "1c", 0.5, 0.5, 0.5], ["In", "1d", 0, 0, 0.5], ["In", "2g", 0, 0.5, 0.8602], ["Sn", "1b", 0.5, 0.5, 0]], "relaxed_in": "r²SCAN", "starting_structure": "a calculated one from the Alexandria database"}, "ground_state": {"method": "r²SCAN", "program": "dft", "energy_above_hull_meV_per_atom": 30, "magnetic_order": "none"}, "notes_on_the_results": {"notes": ["At Au2, a coarser mesh of k-points changes the gradient by 10%.", "By Löwdin's projections in the DFT code, Au1's d orbitals hold 9.69 electrons, and dxy + dx²−y² − (dxz + dyz)/2 − dz² is +0.01, with z along the axis of Vzz; Au2's d orbitals hold 9.63 electrons, and dxy + dx²−y² − (dxz + dyz)/2 − dz² is −0.01, with z along the axis of Vzz. These counts move charge from anions to cations, so they compare only between sites with like neighbours, and to about 0.03 electron. A positive imbalance makes Vzz more positive, but uneven p orbitals, which aren't counted, often outweigh it.", "The gradient at Au1 and Au2 is less sure than the known error says. Those of linear gold(I) were 11 to 38% too small, and those of square-planar gold(III) up to 1.9 mm/s off, most of all where the measured one is near zero.", "At Ba, In1, In2, In3 and Sn, a coarser mesh of k-points may change the gradient by up to a quarter, or by 0.04 × 10²¹ V/m² where it is small.", "Where the asymmetry is near 1, Vzz's sign and axis say little."]}, "run_times": {"this_property": ["r²SCAN single point with electric field gradients (10 atoms, 1,440 k-points): 99 s on 4 vCPUs (Intel Xeon).", "r²SCAN single point with electric field gradients on a coarser k-mesh as a check (10 atoms, 726 k-points): 43 s on 4 vCPUs (Intel Xeon).", "r²SCAN single point (10 atoms, 300 k-points): 34 s on 4 vCPUs (AMD EPYC).", "Together these used 12 vCPU-minutes."]}}